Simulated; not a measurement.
{"formula": "MgHf2Ti3N6", "space_group": "C2/m", "property": "optical response and colour of a metal", "method": {"name": "r²SCAN", "program": "dft", "known_error": "In our tests on 21 metals, its reflectance near 633 nm missed the measured one by 4 percentage points in the median, but by 19 to 28 in copper, TiN and AuAl₂, and in an earlier test by 38 in VN."}, "notes": ["The spectrum is that of independent particles, without local fields or spin–orbit coupling. The free electrons' damping isn't calculated, but taken as 0.1 eV. The transitions between bands are smeared by 0.1 eV, and their lifetimes, which would smooth peaks and dips, are left out.", "A reflectance is a flat surface's at normal incidence, and the colour is that of its mirror reflection in daylight. They and ε are means over polarisations. The film is free-standing and has that mean ε, and the sunlight is AM1.5G. The sphere is far smaller than the wavelength, and a value for a range is a mean over photon energy.", "The lowest plasmon is taken as the first energy at which ε₁ rises through zero with an ε₂ under 2, or under 5 if that zero is sharp. The strongest peak of energy loss can lie far higher. Over 8 eV ε₁ often grazes zero, so the plasmon can be many eV wide, and another zero could have counted. Its energy hasn't been tested against measurement."], "structure": {"cell": {"a": 13.444, "b": 3.08, "c": 6.158, "beta": 103.48}, "sites": [["Mg", "2a", 0, 0, 0], ["Hf", "4i", 0.3377, 0, 0.6726], ["Ti", "2c", 0, 0, 0.5], ["Ti", "4i", 0.3405, 0, 0.1743], ["N", "4i", 0.1657, 0, 0.588], ["N", "4i", 0.1678, 0, 0.0755], ["N", "4i", 0.4977, 0, 0.2522]], "relaxed_in": "r²SCAN", "starting_structure": "a calculated one from the Alexandria database"}, "values": {"unscreened_plasma_energy_of_free_electrons_eV": 4.02, "least_unscreened_plasma_energy_over_polarisations_eV": 3.41, "polarisation_of_plasmon_and_onset": "in the direction in which the crystal conducts best", "lowest_plasmon_eV": 14.89, "interband_onset_eV": null, "reflectance_percent": {"450 nm": 20, "550 nm": 42, "633 nm": 64, "650 nm": 66}, "permittivity_at_633_nm": {"ε1": -5.4, "ε2": 5.6}, "interband_ε2": {"0.5 eV": 53, "0.75 eV": 48, "1 eV": 30, "1.25 eV": 14, "1.5 eV": 9.9, "2 eV": 5.1, "3 eV": 4.1, "5 eV": 6.2}, "plasmonic_quality_−ε1/ε2_at_633_nm": 0.96, "colour_CIELAB": {"L*": 72, "a*": 14, "b*": 33, "C*": 36}, "sunlight_absorbed_by_an_opaque_piece_percent": 41, "daylight_through_a_10_nm_film_percent": 63, "width_of_hyperbolic_range_eV": 0.0, "absorption_of_a_small_sphere_in_water_um2_per_um3": {"400 to 700 nm": 33, "700 to 1350 nm": 6.4}, "mean_interband_ε2_from_800_to_2500_nm": 31}, "ground_state": {"method": "r²SCAN", "program": "dft", "energy_above_hull_meV_per_atom": 41, "magnetic_order": "none"}, "notes_on_the_results": {"notes": ["The free electrons' plasma energy is 4.02 eV (4.9 along b, 3.6 at 33° from c and 3.4 at 46° from a). The plasmon is given for light polarised in the direction in which the crystal conducts best. That polarisation's ε₁ first rises through zero at 2.35 eV, but with an ε₂ of 2.6 that is too damped to count as a plasmon. With such a loss a zero counts only if its width is under a fifth of its energy, and this one's width is 0.54 eV. The lowest zero that is sharp, or has little loss, is the plasmon at 14.89 eV.", "Up to 8 eV, the mean ε₂ of the transitions between bands has local peaks of 5.0 at 3.4 eV and 9.5 at 6.7 eV. For light polarised in the direction in which the crystal conducts best, the ε₂ of the transitions between bands is already over 1 at 0.3 eV, the lowest energy that is looked at, so no onset is given. A clear window, in which it stays under 1 just above the plasmon, is looked for only where the plasmon lies under 5 eV.", "At 633 nm, by axis, ε is −7.1 + 4.1i at 39° from c, −4.8 + 3.4i along b and −4.3 + 9.3i at 25° from a. Depending on the polarisation, the reflectance runs from 54 to 73%, a contrast of 19 points.", "Between 0.5 and 5 eV, a small sphere of it in water absorbs with its most prominent peak at 2.17 eV, where its cross-section for each volume is 59 μm² per μm³ and ε is −3.6 + 2.8i for the polarisation that absorbs most. The sphere's plasmon needs ε₁ near −3.5 and a small ε₂.", "From 6.83 eV to 7.54 eV, ε₁ is negative for one polarisation and positive for another, and that is the widest of several such stretches. But to count as hyperbolic it has to be larger in size than ε₂ in both, and no such range is 0.05 eV wide. Within that stretch it comes nearest at 7.48 eV, where ε is −0.34 + 7.7i at 8° from a and 0.43 + 8.5i along b."]}, "run_times": {"this_property": ["r²SCAN single point with independent-particle optics (12 atoms, 525 k-points, 133 bands, k·p interpolation between the k-points): 55 s on 16 vCPUs (AMD EPYC)."]}}